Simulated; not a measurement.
{"formula": "C6H16O4SSn", "space_group": "P-1", "property": "refractive index and optical absorption", "method": {"name": "r²SCAN+rVV10 by independent particles, moved to HSE06's gap, without excitons, local fields, phonons or spin–orbit coupling", "program": "dft", "known_error": "In our tests on 54 crystals with direct gaps over 1.2 eV, it missed the refractive index measured below the gap by 3% on average, while Abbe numbers were about a quarter too high, and absorption near the edge was often only half the measured."}, "notes": ["Local fields would lower the index and the absorption most for light polarised perpendicular to its chains.", "The onsets share the error of HSE06's gap. In our tests on 19 crystals other than halides to which it gave over 6 eV, HSE06 missed the measured gap, mostly an edge of absorption, by 0.65 eV on average, and was usually too narrow.", "The remaining notes are on the crystal's structure and ground state.", "The gap in r²SCAN+rVV10 is typically 20 to 30% too narrow, by our tests."], "values": {"refractive_index_at_long_wavelengths": 1.6, "electronic_permittivity": 2.57, "refractive_index_at_589_nm": 1.62, "refractive_index_at_589_nm_by_polarisation": {"at 30° from b": 1.6, "at 28° from c": 1.6, "at 25° from a": 1.65}, "birefringence_at_long_wavelengths": 0.053, "birefringence_at_589_nm": 0.059, "abbe_number": 55, "onset_of_direct_absorption_at_1_per_μm_eV": 6.27, "onset_above_band_gap_eV": 0.1, "onset_of_direct_absorption_at_10_per_μm_eV": 6.54, "direct_absorption_at_589_nm_per_μm": 0, "efficiency_of_an_ideal_solar_cell_0.5_μm_thick_by_direct_absorption_percent": 0.0}, "structure": {"cell": {"a": 7.405, "b": 8.246, "c": 8.753, "alpha": 76.55, "beta": 89.25, "gamma": 88.69}, "sites": [["Sn", "2i", 0.0039, 0.2131, 0.4764], ["H", "2i", 0.0189, 0.8466, 0.8662], ["H", "2i", 0.025, 0.066, 0.8396], ["H", "2i", 0.2326, 0.4144, 0.0274], ["H", "2i", 0.2461, 0.7778, 0.3022], ["H", "2i", 0.25, 0.2232, 0.9664], ["H", "2i", 0.303, 0.6261, 0.4772], ["H", "2i", 0.2856, 0.1922, 0.2889], ["H", "2i", 0.2856, 0.3896, 0.3396], ["H", "2i", 0.3048, 0.9239, 0.9701], ["H", "2i", 0.342, 0.8417, 0.4658], ["H", "2i", 0.3588, 0.0537, 0.7831], ["H", "2i", 0.3458, 0.8343, 0.8077], ["H", "2i", 0.3636, 0.2073, 0.4777], ["H", "2i", 0.4506, 0.5445, 0.8142], ["H", "2i", 0.4633, 0.3585, 0.747], ["H", "2i", 0.4466, 0.6367, 0.0686], ["C", "2i", 0.0875, 0.9588, 0.8038], ["C", "2i", 0.2546, 0.7532, 0.4295], ["C", "2i", 0.262, 0.3584, 0.9281], ["C", "2i", 0.2681, 0.2563, 0.3841], ["C", "2i", 0.2866, 0.9424, 0.8434], ["C", "2i", 0.443, 0.4091, 0.8506], ["O", "2i", 0.062, 0.9795, 0.6384], ["O", "2i", 0.0916, 0.6104, 0.7552], ["O", "2i", 0.0866, 0.634, 0.1252], ["O", "2i", 0.122, 0.3603, 0.6559], ["S", "2i", 0.0805, 0.426, 0.7966]], "relaxed_in": "r²SCAN+rVV10", "starting_structure": "a measured one from the Crystallography Open Database"}, "ground_state": {"method": "r²SCAN+rVV10", "program": "dft", "energy_above_hull_meV_per_atom": 148, "magnetic_order": "none"}, "notes_on_the_results": {"notes": ["Every transition is moved up by 1.04 eV, which makes the least direct gap 6.27 eV, as in HSE06. The band gap in HSE06 is 6.17 eV, and without phonons nothing is absorbed between the two.", "The transition across r²SCAN+rVV10's least direct gap, at Γ, is allowed: its Kane energy 2|p|²/m is 2.03 eV, as a mean over polarisations.", "Some polarisation reaches 1 per μm at 6.27 eV, and at 7.28 eV all of them do, a spread of 1.01 eV. The first polarisation lies at 13° from a and the last at 14° from c, 89° apart.", "Up to 13 eV, the mean ε₂, smoothed, has peaks of 0.68 at 6.7 eV and 2.1 at 8.4 eV."]}, "run_times": {"this_property": ["HSE06 single point with band energies (56 atoms, 12 k-points, bands at 6 k-points): 35 s on 16 vCPUs (AMD EPYC).", "r²SCAN+rVV10 single point with independent-particle optics, 2 runs (56 atoms, 36 k-points): 31 s (1 k-point for the optics, 89 empty bands) and 6.0 min (130 empty bands) on 16 vCPUs (AMD EPYC).", "Together these used 1.9 vCPU-hours."]}}